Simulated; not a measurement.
{"step": "CHC* → CH* + C*", "face": "CoSi₂(111)", "about": "Part of a network of reactions for the thermal atomic layer deposition of CoSi2 on itself. The slab was cut from the crystal at rev-vdW-DF2's lattice (a = 5.349 Å), and is 10.7 Å thick, with its lowest 50% of atoms held and Si outermost. In rev-vdW-DF2 it had the lowest surface energy of 18 endings of 9 low-index faces that aren't polar, each in its smallest cell, at chemical potentials midway between those of the film's equilibria with its two neighbouring solids. In rev-vdW-DF2's tests of this slab with Cl, CO and an adatom, a finer k-mesh than the energies' moved an energy of adsorption by up to 0.02 eV (1.6%), a wider cell (where the site was the same) by 0.01 eV (1.2%), and more held layers by 0.09 eV (7.5%), where the percentages are of those energies' mean size.", "method": "Plane-wave PAW DFT in our DFT code. rev-vdW-DF2 made the structures and vibrations, from starts that learned potentials proposed, and r²SCAN+rVV10, optB88-vdW and RPBE are single points on those structures. optB88-vdW is close kin to rev-vdW-DF2, so their agreement shows little, and RPBE has no dispersion, so it binds large fragments too weakly. A star marks what is adsorbed. Each fragment is alone in its cell on a clean face, where a film that grows is crowded and rough. Energies are electronic, with no zero-point energy unless they say so. The slab is Co36Si72, with its lowest 54 atoms held, in a cell of 1.12 nm² by 27.5 Å, with a dipole correction. Its k-mesh is 2×2 shifted for structures and 3×3 shifted for energies, which are extrapolated from a Gaussian smearing of 0.2 eV. Each energy had a search for lower electronic states. rev-vdW-DF2's also tested for a magnet, and the other methods have spin only where it found one. Wavenumbers are with the slab held still, so by the reduced mass the stretch of a bond to one of its atoms is too low, by up to about half where that atom is much the lighter. Reactants and products are each at their lowest found, and apart, from runs that aren't among those timed here. Atoms count as bonded within 1.22 times the sum of their covalent radii plus 0.1 Å, and hollows of different stacking aren't told apart.", "search": "The learned potential PET-MAD began 18 scans and 40 guesses with the bonds half made, and refined the lowest, which it also tried at 24 other places. Another learned potential climbed from 32 copies of the lowest tops. DFT tried 2 of the lowest paths, and a lower one may exist. Moves between sites and conformers are taken to be faster than the step. One calculator jumped between all these structures, which is the likely cause of any warning on its trajectory's energy.", "known_errors": ["Against 15 barriers of small molecules on Ru, Rh, Ir and NiAl, derived from measurements (three are those of functionals that match molecular beams, one of them RPBE), the mean absolute error was 0.41 eV (46% of the mean size) in rev-vdW-DF2, 0.50 (55%) in r²SCAN+rVV10, 0.35 (39%) in optB88-vdW and 0.16 (18%) in RPBE. On average rev-vdW-DF2 put the 7 from the gas 0.56 eV (77%) too low, the 5 splittings on the surface 0.29 eV (31%) too low and the 3 recombinations 0.28 eV (22%) too high. In rev-vdW-DF2, 29 differences between them of over 0.2 eV (0.87 on average) were 58% off, and 86% had the right sign. So rev-vdW-DF2 missed our pass mark (0.2 eV and 25%, with differences under 50% off and 85% right in sign). RPBE met it. Trends between faces are barely tested. No measured case had a halogen, a precursor or a large ligand, or was on Mo or a silicide.", "A random 162 steps were searched again on PET-MAD alone, about three times as hard and from another seed. In rev-vdW-DF2 its top was over 0.1 eV lower (about 14% of a typical barrier) in 24, and that much higher in 11. Only 10 of the lower ones were converged saddles that lead to the products, and those were at most 0.5 eV lower.", "As a test of the program alone, VASP made r²SCAN+rVV10 single points on the same structures for 1099 steps of smaller fragments without spin. Its barriers differed from our DFT code's by a mean 0.004 eV (0.6% of their mean size), and by at most 0.03."], "outcome": "The top is a saddle that was converged on DFT's forces, with a negative curvature along its mode. DFT relaxations from its two sides gave the structures before and after it. Those could stop at 0.05 eV/Å, so either may be a shelf and no true minimum.", "top_above_the_reactants_eV": {"rev-vdW-DF2": 1.87, "r²SCAN+rVV10": 1.98, "optB88-vdW": 1.94, "RPBE": 1.89, "range": "0.11 eV, 6% of their mean size (0.11 eV without RPBE)"}, "reaction_energy_eV": {"rev-vdW-DF2": 1.46, "r²SCAN+rVV10": 1.45, "optB88-vdW": 1.51, "RPBE": 1.67, "range": "0.22 eV, 14% of their mean size (0.06 eV without RPBE)", "signs": "agree"}, "rates": {"about": "By transition-state theory, at kT/h over the highest in free energy of the top and the two sides, with no tunnelling, diffusion or count of equivalent paths. Where two fragments meet, a constant is per site, and is to be multiplied by both coverages. The adsorbate's atoms vibrate harmonically on a rigid slab, with imaginary modes and those under 50 cm⁻¹ raised to that, which understates the entropy of what is loosely bound.", "°C": [200, 300, 400], "forward": {"rev-vdW-DF2_zero_point_change_to_the_top_eV": -0.07, "rev-vdW-DF2_prefactor_over_the_top_at_300_°C_per_s": "5.6e+12", "log10_rate_constant_per_s": {"rev-vdW-DF2": [-6.4, -3.1, -0.7], "r²SCAN+rVV10": [-7.6, -4.0, -1.5], "optB88-vdW": [-7.3, -3.7, -1.2], "RPBE": [-6.7, -3.3, -0.8], "range": [1.2, 0.9, 0.8], "range_without_RPBE": [1.2, 0.9, 0.8]}}, "backward": {"rev-vdW-DF2_zero_point_change_to_the_top_eV": -0.06, "rev-vdW-DF2_prefactor_over_the_top_at_300_°C_per_s": "9.1e+12", "log10_rate_constant_per_s": {"rev-vdW-DF2": [9.2, 9.9, 10.4], "r²SCAN+rVV10": [8.0, 8.9, 9.6], "optB88-vdW": [8.9, 9.7, 10.2], "RPBE": [11.2, 11.6, 11.8], "range": [3.2, 2.7, 2.2], "range_without_RPBE": [1.2, 1.0, 0.8]}}}, "in_rev-vdW-DF2": {"apart": {"CHC*": "C to 1 Co and 1 Si (×2)", "CH*": "C to 2 Co and 2 Si", "C*": "C to 2 Co and 2 Si"}, "along_the_path": {"before": {"eV_against_the_top_on_the_structures_mesh": -1.33, "parting_C1–C2_Å": 1.5, "bonded": "C to 2 Co and 2 Si; C to 1 Co and 1 Si"}, "top": {"eV_against_the_top_on_the_structures_mesh": 0.0, "parting_C1–C2_Å": 2.32, "bonded": "C to 2 Co and 2 Si; C to 1 Co and 2 Si"}, "after": {"eV_against_the_top_on_the_structures_mesh": -0.28, "parting_C1–C2_Å": 2.88, "bonded": "C to 2 Co and 2 Si; C to 1 Co and 2 Si"}}, "at_the_top": {"bonds_to_the_slab_Å": {"C1–Si(s)": [1.83, 1.98], "C1–Co(s)": [1.91, 1.91], "C2–Si(s)": [1.95, 1.95], "C2–Co(s)": [2.01]}, "own_bonds_Å": {"C2–H3": 1.1}, "bader_charge_e": -2.85, "bader_charges_e": {"C1": -1.59, "C2": -1.32, "H3": 0.06}, "work_function_eV": {"clean": 5.15, "with_it": 4.81}, "d_band_centre_of_the_bonded_atoms_when_clean_eV": -1.26, "largest_move_of_a_slab_atom_Å": 0.52, "wavenumbers_cm-1": "274i 348 441 506 527 633 714 868 2973", "structure_Å": "C1 0.00 0.00 0.15; C2 1.87 -1.08 1.00; H3 2.21 -1.27 2.03; Si(s) 0.81 -0.47 -1.59; Co(s) -1.15 -1.34 -0.58; Co(s) 0.59 1.67 -0.58; Si(s) -1.58 0.91 0.31; Co(s) 2.67 -1.54 -0.78; Si(s) 2.50 0.57 0.17; Si(s) 0.76 -2.45 0.17"}}, "notes_on_the_results": {"doubts": ["C* moves an atom of the slab by 1.04 Å, so it doesn't simply lie on the face as that was cut."]}, "run_times": ["a search for a fragment's poses with the learned potential PET-MAD (111 atoms): 253 s on 16 vCPUs (AMD EPYC).", "a search for a step's saddles with the learned potential PET-MAD (111 atoms): 1,373 s on 16 vCPUs (AMD EPYC).", "rev-vdW-DF2 search for a saddle and its ends in our DFT code, with the learned potential PET-MAD choosing the steps (111 atoms): 1,102 s on 16 vCPUs (AMD EPYC).", "rev-vdW-DF2 relaxation of a slab in our DFT code (108 atoms): 32 s on 16 vCPUs (AMD EPYC).", "rev-vdW-DF2 single point on a slab in our DFT code, with a search for lower electronic states, 3 runs (108 to 111 atoms): 19 to 317 s each on 16 vCPUs (AMD EPYC).", "r²SCAN+rVV10 single point on a slab in our DFT code, with a search for lower electronic states, 2 runs (108 to 111 atoms): 115 to 223 s each on 16 vCPUs (AMD EPYC).", "optB88-vdW single point on a slab in our DFT code, with a search for lower electronic states, 2 runs (108 to 111 atoms): 45 to 77 s each on 16 vCPUs (AMD EPYC).", "RPBE single point on a slab in our DFT code, with a search for lower electronic states, 2 runs (108 to 111 atoms): 34 to 60 s each on 16 vCPUs (AMD EPYC).", "searches for saddles and their ends with a learned potential, and not DFT (111 atoms): 22 s on one shared H100.", "rev-vdW-DF2 force constants of an adsorbate by finite differences in our DFT code (111 atoms): 410 s on 16 vCPUs (AMD EPYC)."]}